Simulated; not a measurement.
{"formula": "NiGa2O4", "space_group": "P4_122", "property": "infrared spectrum", "method": {"name": "r²SCAN+U (U = 2.4 eV on Ni), from the harmonic vibrations at Γ and the Born charges, with those charges from Berry phases, and with the electronic permittivity in PBEsol+U (U = 6.2 eV on Ni)", "program": "dft", "known_error": "In our tests of r²SCAN on 200 measured infrared and Raman lines of 41 crystals, half of the frequencies were within 1.6% and nine in ten within 7%, soft ones worst, but no intensity was compared with a measurement; none of those tests was on a magnet."}, "notes": ["By symmetry, the optical modes are 9A1 + 10B1 + 11B2, seen in Raman spectra alone; 11A2, seen in infrared spectra alone; and 20E, seen in both Raman and infrared spectra.", "Only a few kinds of bond are examined in naming a mode's motion, so it may also stretch others.", "The lines are at their harmonic, transverse frequencies. Stability away from Γ wasn't calculated. Intensities are areas, averaged over directions and for a mole of the formula as it's written. A relative one has the largest as 100, and is null where symmetry forbids the line. Brackets give the direction of the field that is absorbed. Only the main shares of the kinetic energy are given.", "The remaining notes are on the crystal's structure and ground state.", "In our tests on oxides of divalent Mn or Ni, the gap in r²SCAN with a U was mostly too narrow, by up to 1.8 eV.", "r²SCAN+U can choose the wrong magnetic order, or give one to a crystal that really has none."], "caution": "Some of these results are doubtful; see the notes after them.", "structure": {"cell": {"a": 5.85, "c": 8.252}, "sites": [["Ni", "4a", 0, 0.2445, 0], ["Ga", "4b", 0.5, 0.242, 0], ["Ga", "4c", 0.2536, 0.2536, 0.375], ["O", "8d", 0.0104, 0.2589, 0.7503], ["O", "8d", 0.259, 0.4862, 0.9901]], "relaxed_in": "r²SCAN+U (U = 2.4 eV on Ni)", "starting_structure": "a calculated one from the Open Quantum Materials Database"}, "values": {"infrared_active_lines": 31, "strongest_line_cm-1": 406, "its_intensity_km_per_mol": 927, "total_intensity_km_per_mol": 4212, "highest_polar_longitudinal_frequency_cm-1": 713, "lines": [{"frequency_cm-1": 132, "symmetry": "B1", "relative_intensity": null, "raman_active": true, "kinetic_energy": "Ga 81%"}, {"frequency_cm-1": 136, "symmetry": "A1", "relative_intensity": null, "raman_active": true, "kinetic_energy": "Ga 66%, Ni 20%"}, {"frequency_cm-1": 142, "symmetry": "B2", "relative_intensity": null, "raman_active": true, "kinetic_energy": "Ga 57%, Ni 29%"}, {"frequency_cm-1": 144, "symmetry": "A2 (∥ c)", "relative_intensity": 0, "raman_active": false, "kinetic_energy": "Ga 51%, Ni 34%"}, {"frequency_cm-1": 155, "symmetry": "E (⊥ c)", "relative_intensity": 0, "raman_active": true, "kinetic_energy": "Ga 59%, Ni 33%"}, {"frequency_cm-1": 160, "symmetry": "B1", "relative_intensity": null, "raman_active": true, "kinetic_energy": "Ni 64%, Ga 27%"}, {"frequency_cm-1": 182, "symmetry": "A2 (∥ c)", "relative_intensity": 0, "raman_active": false, "kinetic_energy": "Ga 86%"}, {"frequency_cm-1": 183, "symmetry": "B2", "relative_intensity": null, "raman_active": true, "kinetic_energy": "Ga 77%"}, {"frequency_cm-1": 188, "symmetry": "E (⊥ c)", "relative_intensity": 4, "raman_active": true, "kinetic_energy": "Ga 66%, Ni 22%"}, {"frequency_cm-1": 189, "symmetry": "A2 (∥ c)", "relative_intensity": 3, "raman_active": false, "kinetic_energy": "Ga 46%, Ni 38%, O 16%"}, {"frequency_cm-1": 195, "symmetry": "E (⊥ c)", "relative_intensity": 0, "raman_active": true, "kinetic_energy": "Ga 67%, Ni 24%"}, {"frequency_cm-1": 201, "symmetry": "E (⊥ c)", "relative_intensity": 0, "raman_active": true, "kinetic_energy": "Ga 47%, Ni 46%"}, {"frequency_cm-1": 206, "symmetry": "B1", "relative_intensity": null, "raman_active": true, "kinetic_energy": "Ga 84%, O 16%"}, {"frequency_cm-1": 210, "symmetry": "E (⊥ c)", "relative_intensity": 0, "raman_active": true, "kinetic_energy": "Ga 73%"}, {"frequency_cm-1": 229, "symmetry": "B2", "relative_intensity": null, "raman_active": true, "kinetic_energy": "Ni 79%"}, {"frequency_cm-1": 231, "symmetry": "A1", "relative_intensity": null, "raman_active": true, "kinetic_energy": "Ni 53%, Ga 44%"}, {"frequency_cm-1": 232, "symmetry": "A2 (∥ c)", "relative_intensity": 0, "raman_active": false, "kinetic_energy": "Ga 51%, Ni 33%, O 15%"}, {"frequency_cm-1": 236, "symmetry": "B2", "relative_intensity": null, "raman_active": true, "kinetic_energy": "Ga 73%, Ni 17%"}, {"frequency_cm-1": 243, "symmetry": "E (⊥ c)", "relative_intensity": 0, "raman_active": true, "kinetic_energy": "Ga 58%, Ni 31%"}, {"frequency_cm-1": 293, "symmetry": "A1", "relative_intensity": null, "raman_active": true, "kinetic_energy": "Ga 67%, Ni 19%"}, {"frequency_cm-1": 298, "symmetry": "E (⊥ c)", "relative_intensity": 2, "raman_active": true, "kinetic_energy": "Ga 44%, Ni 39%, O 17%"}, {"frequency_cm-1": 300, "symmetry": "B1", "relative_intensity": null, "raman_active": true, "kinetic_energy": "Ga 73%, Ni 19%"}, {"frequency_cm-1": 339, "symmetry": "E (⊥ c)", "relative_intensity": 10, "raman_active": true, "kinetic_energy": "O 81%"}, {"frequency_cm-1": 341, "symmetry": "A2 (∥ c)", "relative_intensity": 3, "raman_active": false, "kinetic_energy": "Ga 48%, O 33%, Ni 19%"}, {"frequency_cm-1": 342, "symmetry": "E (⊥ c)", "relative_intensity": 0, "raman_active": true, "kinetic_energy": "Ga 55%, Ni 24%, O 21%"}, {"frequency_cm-1": 345, "symmetry": "A2 (∥ c)", "relative_intensity": 1, "raman_active": false, "kinetic_energy": "O 69%, Ni 16%, Ga 15%"}, {"frequency_cm-1": 348, "symmetry": "A1", "relative_intensity": null, "raman_active": true, "kinetic_energy": "O 93%"}, {"frequency_cm-1": 352, "symmetry": "B2", "relative_intensity": null, "raman_active": true, "kinetic_energy": "O 92%"}, {"frequency_cm-1": 361, "symmetry": "E (⊥ c)", "relative_intensity": 33, "raman_active": true, "kinetic_energy": "O 87%"}, {"frequency_cm-1": 368, "symmetry": "B2", "relative_intensity": null, "raman_active": true, "kinetic_energy": "Ga 44%, Ni 42%"}, {"frequency_cm-1": 391, "symmetry": "A2 (∥ c)", "relative_intensity": 84, "raman_active": false, "kinetic_energy": "O 68%, Ni 22%"}, {"frequency_cm-1": 393, "symmetry": "B2", "relative_intensity": null, "raman_active": true, "kinetic_energy": "O 82%"}, {"frequency_cm-1": 406, "symmetry": "E (⊥ c)", "relative_intensity": 100, "raman_active": true, "kinetic_energy": "O 79%"}, {"frequency_cm-1": 409, "symmetry": "B1", "relative_intensity": null, "raman_active": true, "kinetic_energy": "O 91%"}, {"frequency_cm-1": 412, "symmetry": "A2 (∥ c)", "relative_intensity": 3, "raman_active": false, "kinetic_energy": "O 90%"}, {"frequency_cm-1": 413, "symmetry": "E (⊥ c)", "relative_intensity": 48, "raman_active": true, "kinetic_energy": "O 86%"}, {"frequency_cm-1": 415, "symmetry": "A1", "relative_intensity": null, "raman_active": true, "kinetic_energy": "O 93%"}, {"frequency_cm-1": 418, "symmetry": "A2 (∥ c)", "relative_intensity": 9, "raman_active": false, "kinetic_energy": "O 79%", "motion": "stretches Ga–O"}, {"frequency_cm-1": 423, "symmetry": "B2", "relative_intensity": null, "raman_active": true, "kinetic_energy": "O 80%"}, {"frequency_cm-1": 439, "symmetry": "B1", "relative_intensity": null, "raman_active": true, "kinetic_energy": "O 91%", "motion": "stretches Ga–O"}, {"frequency_cm-1": 458, "symmetry": "E (⊥ c)", "relative_intensity": 3, "raman_active": true, "kinetic_energy": "O 93%"}, {"frequency_cm-1": 492, "symmetry": "E (⊥ c)", "relative_intensity": 0, "raman_active": true, "kinetic_energy": "O 96%", "motion": "stretches Ga–O"}, {"frequency_cm-1": 494, "symmetry": "B1", "relative_intensity": null, "raman_active": true, "kinetic_energy": "O 91%", "motion": "stretches Ga–O"}, {"frequency_cm-1": 504, "symmetry": "E (⊥ c)", "relative_intensity": 3, "raman_active": true, "kinetic_energy": "O 91%", "motion": "stretches Ga–O"}, {"frequency_cm-1": 517, "symmetry": "E (⊥ c)", "relative_intensity": 12, "raman_active": true, "kinetic_energy": "O 89%"}, {"frequency_cm-1": 519, "symmetry": "B2", "relative_intensity": null, "raman_active": true, "kinetic_energy": "O 96%", "motion": "stretches Ga–O"}, {"frequency_cm-1": 522, "symmetry": "A1", "relative_intensity": null, "raman_active": true, "kinetic_energy": "O 98%"}, {"frequency_cm-1": 538, "symmetry": "B1", "relative_intensity": null, "raman_active": true, "kinetic_energy": "O 94%"}, {"frequency_cm-1": 547, "symmetry": "A1", "relative_intensity": null, "raman_active": true, "kinetic_energy": "O 94%"}, {"frequency_cm-1": 555, "symmetry": "A2 (∥ c)", "relative_intensity": 24, "raman_active": false, "kinetic_energy": "O 91%", "motion": "stretches Ga–O"}, {"frequency_cm-1": 565, "symmetry": "B1", "relative_intensity": null, "raman_active": true, "kinetic_energy": "O 94%", "motion": "stretches Ga–O"}, {"frequency_cm-1": 594, "symmetry": "B2", "relative_intensity": null, "raman_active": true, "kinetic_energy": "O 93%", "motion": "stretches Ga–O"}, {"frequency_cm-1": 594, "symmetry": "E (⊥ c)", "relative_intensity": 81, "raman_active": true, "kinetic_energy": "O 91%", "motion": "stretches Ga–O"}, {"frequency_cm-1": 601, "symmetry": "A1", "relative_intensity": null, "raman_active": true, "kinetic_energy": "O 92%", "motion": "stretches Ga–O"}, {"frequency_cm-1": 609, "symmetry": "E (⊥ c)", "relative_intensity": 2, "raman_active": true, "kinetic_energy": "O 96%", "motion": "stretches Ga–O"}, {"frequency_cm-1": 612, "symmetry": "A2 (∥ c)", "relative_intensity": 22, "raman_active": false, "kinetic_energy": "O 90%", "motion": "stretches Ga–O"}, {"frequency_cm-1": 638, "symmetry": "B1", "relative_intensity": null, "raman_active": true, "kinetic_energy": "O 94%", "motion": "stretches Ga–O"}, {"frequency_cm-1": 684, "symmetry": "E (⊥ c)", "relative_intensity": 2, "raman_active": true, "kinetic_energy": "O 97%", "motion": "stretches Ga–O"}, {"frequency_cm-1": 709, "symmetry": "E (⊥ c)", "relative_intensity": 0, "raman_active": true, "kinetic_energy": "O 93%", "motion": "stretches Ga–O"}, {"frequency_cm-1": 710, "symmetry": "B2", "relative_intensity": null, "raman_active": true, "kinetic_energy": "O 99%", "motion": "stretches Ga–O"}, {"frequency_cm-1": 732, "symmetry": "A1", "relative_intensity": null, "raman_active": true, "kinetic_energy": "O 100%", "motion": "stretches Ga–O"}]}, "ground_state": {"method": "r²SCAN+U", "program": "dft", "energy_above_hull_meV_per_atom": 0, "magnetic_order": "antiferromagnetic"}, "notes_on_the_results": {"notes": ["HSE06 gave no electronic permittivity. One of its runs stopped before its end. So PBEsol stood in for HSE06, with a U of 6.2 eV on Ni. In our tests PBEsol+U's value was 8 to 34% above HSE06's in seven magnets, and 81% in one with a narrow gap, so it doesn't compare well with another crystal's in HSE06.", "The second strongest line, at 391 cm⁻¹, is 84% as strong as the strongest, so a small error could make them change places.", "The Born charges, as means over directions and each element's atoms, are 1.96 for Ni, 3.14 for Ga and −2.06 for O. A line's dipole needn't follow from the mean Born charges, since their principal values run from −2.59 to −1.71 for O."]}, "run_times": {"this_property": ["r²SCAN+U finite-difference Γ-point phonons with their ground state (56 atoms, 36 k-points, spin-polarised): 1.9 h on 16 vCPUs (AMD EPYC).", "r²SCAN+U single point with Berry-phase polarisation, 22 runs (56 atoms, 4×4×4 k-mesh, spin-polarised): 5.2 to 19 min each on 16 vCPUs (AMD EPYC), summing to 5.6 h.", "HSE06 single point (56 atoms, 3×3×3 k-mesh, spin-polarised): 2.9 min on 16 vCPUs (AMD EPYC).", "HSE06 DFPT permittivity and Born charges with their ground state, unfinished (56 atoms, 3×3×3 k-mesh, spin-polarised): 10 h on 32 vCPUs (AMD EPYC).", "PBEsol+U single point (56 atoms, 3×3×3 k-mesh, spin-polarised): 42 s on 4 vCPUs (AMD EPYC).", "PBEsol+U single point (56 atoms, 5×5×5 k-mesh, spin-polarised): 50 s on 16 vCPUs (AMD EPYC).", "PBEsol+U single point with band energies, 4 runs (56 atoms, 5×5×5 k-mesh, spin-polarised): from 46 s (bands at 4 k-points) to 2.7 min (bands at 52 k-points) on 16 vCPUs (AMD EPYC), summing to 5.9 min.", "PBEsol+U DFPT permittivity and Born charges with their ground state (56 atoms, 36 k-points, 4×4×4 k-mesh for the field's response in a reduced basis, spin-polarised): 19 min on 32 vCPUs (AMD EPYC).", "Together these used 452 vCPU-hours."]}}